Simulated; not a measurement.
{"title": "Diffusion of Pt through RuAl, by Al vacancies", "series": ["Guests in RuAl, on the Al site", "Pt in intermetallic compounds, on a host atom's site"], "method": "Plane-wave PAW DFT in our DFT code, in a neutral periodic cell of the ideal crystal, of fixed size, at 0 K, with no zero-point energy or spin–orbit coupling. The learned potentials PET-MAD-S 1.6 and PET-OMat-S 1.0 proposed starting structures, and give none of the values. r²SCAN relaxed them with quicker settings: a 2×2×2 k-mesh, a smearing of 0.2 eV, coarser grids, larger cores for a host's late metals, and plane waves that fade out around 390 eV. r²SCAN's energies are single points at those structures, on a 5×5×5 mesh (interpolated from a coarser one) with that cutoff at 570 eV and a search for lower electronic and magnetic states, and are extrapolated from a smearing of 0.1 eV to none. PBEsol, RPBE and optB86b-vdW gave single points on the coarse mesh, with spin only where r²SCAN has moments and with those structures stretched to each one's own lattice, and take r²SCAN's correction for the mesh.", "search": "As the barrier was high, each potential led a search of its own. In the one that is kept, the potential found 14 forms and tried 60 paths between them. Over both, r²SCAN made 37 relaxations, screened the saddles that could matter by single points, and made 13 climbing-image elastic bands, from bent starts. No saddle's vibrations were calculated. The search allows one vacancy, within 5.4 Å of the guest, and at most one host atom on a wrong site, so it leaves out clusters of vacancies. This is diffusion through the perfect lattice, while in a real film grain boundaries are often much faster.", "definitions": "The migration barrier is the highest saddle of the lowest path found on which the guest can travel without end, over the defect's lowest form. The pair has to travel as a whole, so the vacancy must also get round the guest, or leave it and come back. A binding energy is positive where the two attract. The activation energies are the highest saddle over the lone guest on its site, with and without the cost of making the vacancy, and hold at low temperature while few guests are paired. But where a vacancy costs less than the binding energy, most guests on these sites are paired in equilibrium, so the one with equilibrium vacancies counts from the pair, and equals the migration barrier. Clusters aren't allowed for. A guest that prefers another sort of site has to pay that difference too. A removed host atom goes to a reservoir at either of two limits. Each is where the host meets that pure element (hexagonal close-packed Ru; face-centred cubic Al) or, if that comes first, where the other element's vacancies cost nothing. Each method has its own limits, which are named as in r²SCAN. These are outer bounds, which ignore antisites, the host's other compounds and any that the guest would form. A relaxation volume is by how much the defect would swell a free crystal, and directions are on the conventional cell's three axes.", "known_errors": "Against measurements, the main method's activation energies with equilibrium vacancies, taken at a pure element's chemical potential or midway between the two and not at these records' narrower limits, were 51% off on average (2.25 eV, and at worst 101% too high, for Mo in MoSi₂) for 10 cases in TiC, ZrC, NbC, NiAl, MoSi₂, TiSi₂, CoSi₂ and TiN, and 9 were too high. That misses our mark for the values. The other functionals erred alike. The cell's size and the search's limits explain a part. The rest, which wasn't tested, is probably that real samples are off stoichiometry, and diffuse by clusters of defects or along boundaries. So diffusion in a real film may be many decades faster. The barrier wasn't checked apart from the other terms. In tests, a final mesh 1.6 times as dense moved 9 barriers by 0.01 eV on average (0.4% of their size, and 0.03 eV at most), and 21 vacancies' formation energies by 0.03 eV on average (1.4% of their size, and 0.13 eV at most). Cells of twice the size moved 14 barriers by 0.09 eV on average (3.0% of their size, and 0.39 eV at most), and 12 vacancies' formation energies by 0.07 eV on average (2.3% of their size, and 0.29 eV at most). VASP in our DFT code's place moved 7 barriers by 0.01 eV on average (0.3% of their size, and 0.02 eV at most), and 4 vacancies' formation energies by 0.01 eV on average (0.3% of their size, and 0.02 eV at most). The search can miss a lower path or form. Of 53 routes that a test searched again, twice as hard and with other potentials, 4 ended with a saddle or a resting form over 0.1 eV lower, and 2 with one that much higher, by up to 23% of the barrier. Binding energies are less sure in proportion. The denser mesh moved 7 of them by 0.03 eV on average (9% of their size, and 0.06 eV at most), and the larger cells moved 10 by 0.04 eV (10%, and 0.14 eV at most).", "doubts": ["Some of these results are doubtful; see the notes after them."], "host": {"name": "RuAl", "structure": "CsCl type", "space_group": "Pm-3m (221)", "r²SCAN lattice constants, Å": [2.983, 2.983, 2.983], "r²SCAN bulk modulus, GPa": 220, "supercell": "108 sites, at least 12.66 Å from their images", "formation energy, eV per atom": {"r²SCAN": -0.71, "PBEsol": -0.63, "RPBE": -0.63, "optB86b-vdW": -0.63}, "r²SCAN mean Bader charges, e": {"Ru": -2.12, "Al": 2.12}, "r²SCAN chemical potentials, in eV from the pure elements'": {"Ru-rich": {"Ru": 0.0, "Al": -1.42}, "Al-rich": {"Ru": -1.42, "Al": 0.0}}}, "values": {"migration barrier, eV": {"r²SCAN": 3.48, "PBEsol": 3.7, "RPBE": 3.21, "optB86b-vdW": 3.44}, "vacancy's formation energy, eV": {"against pure Al": {"r²SCAN": 3.77, "PBEsol": 3.79, "RPBE": 3.54, "optB86b-vdW": 3.7}, "Ru-rich": {"r²SCAN": 2.35, "PBEsol": 2.54, "RPBE": 2.27, "optB86b-vdW": 2.45}, "Al-rich": {"r²SCAN": 3.77, "PBEsol": 3.79, "RPBE": 3.54, "optB86b-vdW": 3.7}}, "activation energy with equilibrium vacancies, eV": {"Ru-rich": {"r²SCAN": 5.26, "PBEsol": 5.62, "RPBE": 4.92, "optB86b-vdW": 5.28}, "Al-rich": {"r²SCAN": 6.68, "PBEsol": 6.87, "RPBE": 6.19, "optB86b-vdW": 6.54}}, "the lone vacancy": "It rebuilds itself, which gains 0.94 eV in r²SCAN with the quicker settings. Empty or shared site: Ru. An atom of Ru stands on a site of Al.", "binding energy of the lowest pair, eV": {"r²SCAN": 0.57, "PBEsol": 0.62, "RPBE": 0.56, "optB86b-vdW": 0.61}, "activation energy at a fixed concentration of vacancies, eV": {"r²SCAN": 2.91, "PBEsol": 3.08, "RPBE": 2.65, "optB86b-vdW": 2.83}, "the path's highest hop that moves the guest": {"note": "Only converged hops that the travel needs count here, and not any that merely lead to its start, so the printed path can have a higher one.", "in which": "the guest moves 2.34 Å", "its top over the lowest pair, eV": {"r²SCAN": 1.53, "PBEsol": 1.61, "RPBE": 1.38, "optB86b-vdW": 1.45}}, "directions": "That barrier is for travel in all three dimensions.", "agreement": "r²SCAN, PBEsol, RPBE and optB86b-vdW put the migration barrier from 3.21 to 3.70 eV, a spread of 14% of r²SCAN's value."}, "rates": {"about": "Each is log₁₀ of a rate in s⁻¹, as ν exp(−E/kT) with that functional's energy. ν is 4.4 THz, the frequency in a sine-shaped well of the limiting hop's r²SCAN height, length and mass. That leaves out the entropy and the number of equivalent hops, which can add two or more decades, and an error of 0.1 eV is 0.75 decades at 400 °C.", "one pair's passages over the highest saddle": {"100 °C": {"r²SCAN": -34.4, "PBEsol": -37.3, "RPBE": -30.7, "optB86b-vdW": -33.8}, "400 °C": {"r²SCAN": -13.4, "PBEsol": -15.1, "RPBE": -11.4, "optB86b-vdW": -13.1}, "800 °C": {"r²SCAN": -3.7, "PBEsol": -4.7, "RPBE": -2.4, "optB86b-vdW": -3.5}}}, "the lowest form, in r²SCAN": {"form": "The guest is on a site of Al, 0.27 Å from its centre. Empty or shared site: Ru (2.3 Å from the guest). An atom of Ru (2.6 Å from the guest) stands on a site of Al.", "guest's nearest atoms' distances, Å": {"Ru": [2.57, 2.57, 2.59, 2.61, 2.63, 2.68, 2.68, 2.74], "Al": [2.84, 2.84, 3.17, 3.17, 3.2]}, "guest's Bader charge, e": -0.73, "guest's Bader volume, Å³": 18.2, "guest's moment, μB": -0.02, "relaxation volume, Å³": 0.2, "atoms around the guest (x y z from it, Å)": "Ru -1.70 -1.33 -1.39; Ru 1.38 -1.34 1.71; Ru 1.36 1.72 -1.37; Ru -0.02 -2.61 0.02; Ru -1.62 -1.31 1.62; Ru 1.34 1.65 1.62; Ru -1.62 1.65 -1.35; Ru -1.57 1.60 1.57; Al 2.83 0.19 0.13; Al -0.13 0.19 -2.83; Al -0.14 0.19 3.16; Al -3.17 0.19 0.13; Al -0.15 3.19 0.14"}, "the highest saddle, in r²SCAN": {"on a hop in which": "an atom of Ru moves 2.84 Å", "that atom's nearest atoms' distances, Å": {"Ru": [2.29, 2.3, 2.39], "Pt": [2.63], "Al": [2.95, 2.95]}, "guest's nearest atoms' distances, Å": {"Al": [2.56, 2.56, 2.62, 2.62, 2.65, 2.65], "Ru": [2.63, 2.91, 2.92, 2.92, 2.92, 2.98, 3.26]}, "guest's Bader charge, e": -1.89, "guest's Bader volume, Å³": 22.6, "guest's moment, μB": 0.0, "relaxation volume, Å³": 4.8, "atoms around the guest (x y z from it, Å)": "Al -1.55 -1.46 1.43; Al 1.55 -1.46 1.43; Al 1.50 1.56 1.48; Al -1.50 1.56 1.48; Ru 0.00 1.62 -2.07; Al 1.55 -1.52 -1.52; Al -1.56 -1.52 -1.52; Ru 0.00 0.05 2.91; Ru 2.91 0.14 -0.14; Ru -2.91 0.14 -0.14; Ru 0.00 -2.92 -0.08; Ru 0.00 2.98 -0.10; Ru 0.00 -0.34 -3.25"}, "path": {"about": "Energies here are r²SCAN's with the quicker settings, over form A, which is the lowest with the final ones. These hops can be repeated without end, and each round advances the guest by 1.72 Å along [1 -1 1] on average.", "forms": {"A": {"energy, eV": 0.0, "form": "The guest is on a site of Al, 0.27 Å from its centre. Empty or shared site: Ru (2.3 Å from the guest). An atom of Ru (2.6 Å from the guest) stands on a site of Al."}, "B": {"energy, eV": 0.25, "form": "The guest is on a site of Ru, 0.05 Å from its centre. Empty or shared site: Al (2.6 Å from the guest). An atom of Ru (2.7 Å from the guest) stands on a site of Al."}, "C": {"energy, eV": 0.45, "form": "The guest is on a site of Ru, 0.05 Å from its centre. Empty or shared site: Al (2.5 Å from the guest). An atom of Ru (2.7 Å from the guest) stands on a site of Al."}, "D": {"energy, eV": 0.43, "form": "The guest is on a site of Al, 0.21 Å from its centre. Empty or shared site: Ru (2.4 Å from the guest). An atom of Ru (3.9 Å from the guest) stands on a site of Al."}, "E": {"energy, eV": 1.5, "form": "The guest is on a site of Al, 0.05 Å from its centre. Empty site: Al (4.2 Å from the guest)."}}, "hops": [{"from": "A", "to": "B", "in which": "the guest moves 2.31 Å", "top, eV": 1.8}, {"from": "B", "to": "C", "in which": "an atom of Al moves 3.05 Å", "top, eV": 2.88}, {"from": "C", "to": "D", "in which": "the guest moves 2.34 Å", "top, eV": 1.58}, {"from": "D", "to": "E", "in which": "an atom of Ru moves 2.28 Å", "top, eV": 1.84}, {"from": "E", "to": "D", "in which": "an atom of Ru moves 2.28 Å", "top, eV": 1.84}, {"from": "D", "to": "C", "in which": "the guest moves 2.34 Å", "top, eV": 1.58}, {"from": "C", "to": "B", "in which": "an atom of Al moves 3.05 Å", "top, eV": 2.88}, {"from": "B", "to": "B", "in which": "an atom of Ru moves 2.84 Å", "top, eV": 3.5}, {"from": "B", "to": "A", "in which": "the guest moves 2.31 Å", "top, eV": 1.8}]}, "notes_on_the_results": {"doubts": ["With the quicker settings r²SCAN also found a structure 0.80 eV under the lowest pair, in which two or more host atoms are on wrong sites. It isn't counted.", "The final run for another saddle fell 0.06 eV into another electronic or magnetic state, and the atoms weren't relaxed again.", "A host atom's hop limits the path, and atoms can take wrong sites well under its top. Cycles with two host atoms on wrong sites weren't tried, so the barrier is an upper bound.", "The final run for the lone vacancy fell 0.07 eV into another electronic or magnetic state, and the atoms weren't relaxed again."]}, "run_times": ["r²SCAN relaxation of the perfect supercell, in our DFT code (108 atoms): 33 s on 16 vCPUs (AMD EPYC).", "r²SCAN single points at the full cutoff, on the fine mesh with a search for lower electronic states, and on the coarse mesh, in our DFT code, 4 runs (107 to 108 atoms): 1,574 to 2,388 s each on 16 vCPUs (AMD EPYC).", "single points in PBEsol, RPBE, optB86b-vdW, in our DFT code, 4 runs (107 to 108 atoms): 215 to 1,713 s each on 8 vCPUs (AMD EPYC, Intel Xeon).", "relaxations of a reference crystal or molecule in each functional, in our DFT code, 8 runs (1 to 4 atoms): 8 to 22 s each on 8 vCPUs (AMD EPYC, Intel Xeon).", "a search for forms and paths with the learned potential PET-MAD-S 1.6, which only proposes structures (107 atoms): 1,924 s on 8 vCPUs (AMD EPYC).", "a stretch of the search for the lowest path, which is many r²SCAN relaxations and elastic bands, in our DFT code, 2 runs (107 atoms): 1,476 to 2,329 s each on 16 vCPUs (AMD EPYC).", "a search for forms and paths with the learned potential PET-OMat-S 1.0, which only proposes structures (107 atoms): 642 s on 8 vCPUs (AMD EPYC).", "r²SCAN single points at the full cutoff, on the fine mesh with a search for lower electronic states, and on the coarse mesh, in our DFT code, 2 runs (107 to 108 atoms): 510 to 2,467 s each on 32 vCPUs (AMD EPYC, Intel Xeon).", "a search for single sites' forms with the learned potential PET-MAD-S 1.6, which only proposes structures, 2 runs (107 to 108 atoms): 74 to 123 s each on 4 vCPUs (AMD EPYC, Intel Xeon).", "r²SCAN relaxations of one site, in our DFT code, 2 runs (107 to 108 atoms): 57 to 65 s each on 8 vCPUs (AMD EPYC, Intel Xeon)."]}